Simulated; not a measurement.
{"formula": "AuVO4", "space_group": "Cc", "property": "Bader charges", "method": {"name": "r²SCAN+rVV10, with Bader's analysis of the density", "program": "our DFT code", "known_error": "In our tests on over 100 crystals, our DFT code's and VASP's mean charges of an element differed by 0.01 e in the median, and by about 0.3 e at most, in perchlorates, where our DFT code's match a calculation with all the electrons."}, "notes": ["Sites are numbered by element in the order of the structure's list, and are given only where an element's atoms differ by 0.05 e or more.", "A Bader charge is not an oxidation state: in a salt it's usually smaller, and in an alloy it also counts how the atoms share the space.", "Our own script averages the atoms' charges, and gives any maximum of the density on a bond between two like atoms of a non-metal or metalloid to those atoms.", "The values leave out spin–orbit coupling.", "The remaining notes are on the crystal's structure and ground state.", "In our tests on compounds of Rh, Ir, Pd, Pt or Au with oxygen or a halogen, the gap in r²SCAN+rVV10 was typically 30 to 50% narrower than HSE06's, which may itself be too wide.", "With spin–orbit coupling a gap in r²SCAN+rVV10 is usually too narrow, so it needn't be nearer the real one than the gap without."], "structure": {"cell": {"a": 5.726, "b": 10.612, "c": 6.182, "beta": 106.97}, "sites": [["Au", "4a", 0, 0.1321, 0], ["V", "4a", 0.0937, 0.3377, 0.6253], ["O", "4a", 0.1041, 0.1894, 0.7401], ["O", "4a", 0.147, 0.3222, 0.3639], ["O", "4a", 0.3435, 0.0819, 0.1454], ["O", "4a", 0.3622, 0.4174, 0.7546]], "relaxed_in": "r²SCAN+rVV10", "starting_structure": "a calculated one from the Alexandria database"}, "values": {"mean_charges_e": {"Au": 1.31, "V": 2.24, "O": -0.89}, "charges_of_unlike_sites_e": {"O1": -0.92, "O2": -0.86, "O3": -0.9, "O4": -0.87}, "mean_basin_volumes_Å3": {"Au": 17.9, "V": 7.8, "O": 15.7}}, "ground_state": {"method": "r²SCAN+rVV10", "program": "our DFT code", "energy_above_hull_meV_per_atom": 137, "magnetic_order": "none"}, "run_times": {"this_property": ["Our DFT code, r²SCAN+rVV10 single point with Bader charges (12 atoms, 240 k-points): 20 s on 16 vCPUs (AMD EPYC)."]}}